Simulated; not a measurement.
{"material": "amorphous Si₆₈H₃₂ at 1.842 g/cm³", "family": "covalent amorphous films", "design": {"base": "Si", "second": "H", "second_percent": 32, "third": null, "third_percent": 0, "fourth": null, "fourth_percent": 0, "packing": 85}, "nominal_atomic_percent": {"H": 32.0, "Si": 68.0}, "method": "One cell of this glass, which learned potentials quenched from the melt and DFT then relaxed. One cell's values scatter about the glass's. Springs hindered gas molecules from forming while it was hot, and where there is Si they also hinder any O from bonding to C or H. The density is an input. So fast a quench leaves far more dangling bonds than a real film has, and the composition may really crystallise or unmix. VASP then calculated the cells in r²SCAN+rVV10 at one k-point, without spin. A cell counts as relaxed if no force is over 0.15 eV/Å. A learned potential proposes how the ions follow a strain or a field, and directions in which it slides are pinned. That can leave one cell's modulus a fifth too high. The moduli are Voigt's averages, an upper bound. Neighbours are counted within 0.4 Å of the sum of their covalent radii but not across four-membered rings, and their means are over the atoms other than hydrogen. The mean bond length averages each kind of bond's median, and leaves out bonds to hydrogen. The formation energy is from the elements' crystals and molecules, whose runs had their own cutoff and k-meshes, with no correction. The electrons' responses are plain r²SCAN's. The spectrum is of independent electrons on a finer mesh, with the empty bands raised by HSE06's shift. The index is at 633 nm, from ε∞ in a finite field, with that spectrum's dispersion. A defect's absorption can pull a cell's index below √ε∞.", "check_against_measurements": {"summary": "Against measurements on deposited films, at their measured densities, this method's mean error, and its root-mean-square error in a change, were: Young's modulus 15% high and 31% (9 cases, and 4 with no value); index 31% high and 76% (10 cases, and 7 with no value); dielectric constant κ 4% low and 23% (13 cases, and 1 with no value). Over amorphous materials of all sorts, they were 1% high and 2% for 50 bond lengths, and 1% high and 13% for 53 coordination numbers. The index did no better than predicting no change. No formation energy or thermal conductivity was compared.", "properties": {"Young's modulus": {"bar": "missed, with an error in a change of 31%, against a bar of 22% and 143% for predicting no change", "least_change_taken_as_resolved": "37%"}, "dielectric constant κ": {"bar": "missed, with an error in a change of 23%, against a bar of 15% and 40% for predicting no change", "least_change_taken_as_resolved": "27%"}, "mean bond length": {"bar": "missed, with an error in a change of 2.7% among films, against a bar of 2% and 22% for predicting no change", "least_change_taken_as_resolved": "4%"}, "mean coordination number": {"bar": "missed, with an error in a change of 13% (15% among films), against a bar of 10% and 69% for predicting no change", "least_change_taken_as_resolved": "17%"}}, "failed": {"refractive index": "an error in a change of 76%, against a bar of 3.5% and 18% for predicting no change"}}, "caution": "Some of these results are doubtful; see the notes after them.", "atoms_in_the_cell": {"H": 42, "Si": 89}, "density_g_per_cm3": 1.842, "youngs_modulus_gpa": 54.69, "mean_coordination": 3.966, "mean_bond_length_angstrom": 2.37, "formation_energy_ev_per_atom": 0.195, "pressure_gpa": -1.24, "bulk_modulus_gpa": 33.028, "shear_modulus_gpa": 22.34, "failures": [], "structure_from_the_learned_potential": {"cubic_cell_side_angstrom": 13.184, "positions_angstrom": {"H": [[9.197, 0.937, 0.566], [10.929, 0.844, 2.943], [2.644, 0.38, 9.8], [11.313, 12.52, 11.683], [10.91, 2.569, 8.279], [9.258, 12.014, 1.645], [3.358, 2.414, 5.842], [1.645, 1.498, 12.256], [11.372, 10.199, 2.623], [5.115, 3.221, 5.142], [3.32, 3.201, 11.528], [12.687, 11.718, 2.148], [6.54, 11.923, 4.538], [5.175, 6.146, 6.012], [2.982, 4.825, 6.208], [0.111, 1.645, 9.785], [8.983, 11.696, 7.172], [6.978, 2.074, 10.438], [8.735, 1.948, 4.288], [5.244, 2.922, 11.714], [8.708, 10.873, 4.986], [12.534, 3.245, 11.528], [6.378, 4.422, 10.443], [10.294, 0.098, 6.117], [8.958, 2.64, 12.316], [12.303, 11.051, 0.377], [8.658, 1.235, 10.086], [9.038, 5.528, 8.821], [3.632, 2.117, 0.202], [6.976, 1.113, 3.031], [9.674, 9.088, 3.586], [11.716, 11.4, 9.259], [9.202, 9.865, 0.952], [5.962, 1.121, 5.677], [12.028, 5.704, 8.513], [5.525, 2.416, 1.609], [6.197, 6.255, 8.144], [9.486, 12.734, 8.64], [0.554, 13.078, 11.495], [11.096, 3.186, 0.972], [7.582, 1.393, 7.413], [1.507, 1.206, 5.1]], "Si": [[1.75, 4.238, 9.049], [2.226, 1.686, 0.423], [6.183, 0.958, 7.135], [1.054, 11.734, 11.109], [6.064, 3.935, 4.249], [4.542, 6.199, 1.182], [6.409, 9.581, 10.444], [10.347, 5.512, 11.822], [4.216, 6.318, 10.633], [12.645, 7.449, 3.608], [3.347, 10.91, 0.701], [2.404, 12.917, 1.722], [2.457, 7.206, 0.312], [11.97, 2.522, 7.224], [5.685, 4.189, 1.964], [9.955, 9.677, 11.066], [8.799, 12.696, 0.404], [12.12, 3.991, 1.708], [2.654, 2.026, 4.59], [5.288, 12.971, 11.525], [12.581, 3.299, 3.847], [8.378, 8.125, 3.527], [2.041, 5.724, 5.103], [1.228, 3.651, 1.29], [6.045, 9.773, 6.796], [9.922, 11.976, 11.627], [8.753, 4.049, 12.745], [3.578, 11.775, 4.969], [13.176, 11.274, 8.931], [3.959, 9.678, 10.297], [8.079, 4.336, 1.802], [0.639, 9.116, 8.457], [9.365, 6.08, 2.811], [11.691, 4.384, 5.71], [8.116, 8.748, 7.222], [9.542, 5.097, 4.994], [10.771, 7.334, 13.156], [5.681, 10.405, 0.989], [8.866, 6.279, 10.102], [13.0, 6.357, 5.689], [4.722, 6.424, 8.311], [12.285, 8.126, 7.07], [1.313, 5.255, 12.792], [1.352, 8.99, 3.579], [7.225, 5.196, 11.395], [2.873, 9.831, 8.176], [5.698, 10.699, 4.706], [6.426, 12.597, 0.425], [12.176, 1.001, 3.752], [0.097, 10.235, 12.792], [11.327, 9.321, 3.821], [4.596, 2.239, 8.403], [3.658, 4.409, 7.735], [3.38, 11.537, 11.6], [8.975, 8.858, 13.062], [13.046, 11.798, 6.553], [6.626, 8.871, 12.637], [11.533, 10.07, 6.004], [11.531, 6.265, 1.884], [13.166, 5.654, 9.479], [6.139, 6.156, 4.873], [2.708, 7.927, 11.263], [1.674, 3.913, 3.609], [5.756, 6.698, 12.402], [8.762, 12.952, 9.908], [3.84, 0.393, 3.428], [9.281, 10.53, 6.318], [0.557, 7.75, 10.3], [1.286, 11.148, 4.682], [2.803, 4.518, 11.12], [8.219, 7.016, 5.605], [6.656, 11.874, 9.981], [4.126, 8.345, 6.911], [0.739, 2.194, 8.545], [8.412, 8.557, 9.566], [3.154, 7.764, 4.674], [5.709, 11.932, 7.856], [0.454, 12.517, 2.956], [8.302, 3.348, 3.995], [12.536, 4.741, 11.51], [12.035, 8.634, 11.676], [11.724, 0.512, 5.992], [6.309, 9.294, 2.963], [1.715, 9.278, 1.202], [5.779, 0.882, 2.178], [2.679, 0.823, 8.37], [5.518, 1.959, 10.632], [3.426, 11.999, 7.339], [4.991, 7.382, 3.216]]}}, "structure_relaxed_by_dft": {"cubic_cell_side_angstrom": 13.184, "positions_angstrom": {"H": [[9.165, 0.94, 0.513], [10.952, 0.878, 2.941], [2.596, 0.379, 9.824], [11.333, 12.515, 11.658], [10.918, 2.598, 8.297], [9.304, 12.014, 1.61], [3.365, 2.411, 5.933], [1.732, 1.487, 12.274], [11.351, 10.249, 2.626], [5.015, 3.344, 4.951], [3.359, 3.21, 11.561], [12.745, 11.752, 2.155], [6.534, 11.968, 4.834], [5.136, 6.198, 5.977], [2.843, 4.976, 6.237], [0.054, 1.598, 9.733], [8.837, 11.76, 7.008], [7.0, 2.037, 10.407], [8.546, 1.979, 4.092], [5.268, 2.962, 11.697], [8.7, 10.797, 4.861], [12.572, 3.248, 11.564], [6.375, 4.446, 10.392], [10.299, 0.107, 6.094], [8.936, 2.654, 12.327], [12.287, 11.106, 0.378], [8.687, 1.202, 9.875], [9.056, 5.541, 8.8], [3.746, 2.144, 0.265], [7.16, 0.026, 3.332], [9.706, 9.068, 3.682], [11.691, 11.47, 9.287], [9.202, 9.903, 0.942], [5.853, 1.117, 5.635], [12.037, 5.661, 8.539], [6.405, 1.94, 2.102], [6.205, 6.298, 8.138], [9.47, 12.535, 8.593], [0.551, 13.102, 11.543], [11.127, 3.219, 0.962], [7.564, 1.405, 7.314], [1.589, 1.149, 5.073]], "Si": [[1.699, 4.209, 9.091], [2.328, 1.705, 0.437], [6.163, 0.945, 7.083], [1.038, 11.756, 11.126], [5.9, 4.038, 3.96], [4.543, 6.32, 1.232], [6.409, 9.582, 10.437], [10.344, 5.52, 11.818], [4.216, 6.34, 10.637], [12.623, 7.462, 3.609], [3.36, 10.905, 0.725], [2.474, 12.942, 1.761], [2.48, 7.231, 0.313], [11.946, 2.564, 7.208], [5.48, 4.153, 1.625], [9.957, 9.681, 11.048], [8.817, 12.679, 0.366], [12.161, 3.993, 1.713], [2.744, 2.012, 4.629], [5.276, 12.991, 11.56], [12.605, 3.336, 3.87], [8.365, 8.136, 3.52], [2.003, 5.762, 5.069], [1.287, 3.659, 1.303], [6.018, 9.745, 6.859], [9.937, 11.985, 11.592], [8.727, 4.07, 12.74], [3.568, 11.773, 4.979], [13.145, 11.275, 8.961], [3.955, 9.691, 10.282], [7.905, 4.453, 1.722], [0.575, 9.121, 8.434], [9.337, 6.087, 2.748], [11.645, 4.424, 5.692], [8.123, 8.754, 7.191], [9.469, 5.08, 4.93], [10.771, 7.343, 13.163], [5.696, 10.367, 0.956], [8.88, 6.293, 10.086], [12.96, 6.414, 5.704], [4.729, 6.482, 8.312], [12.103, 8.104, 7.157], [1.333, 5.279, 12.806], [1.319, 9.015, 3.609], [7.221, 5.207, 11.362], [2.813, 9.838, 8.186], [5.708, 10.729, 4.802], [6.453, 12.524, 0.418], [12.197, 1.041, 3.756], [0.076, 10.262, 12.81], [11.342, 9.363, 3.828], [4.6, 2.199, 8.41], [3.66, 4.427, 7.882], [3.371, 11.541, 11.611], [8.983, 8.878, 13.061], [13.032, 11.832, 6.575], [6.644, 8.842, 12.617], [11.515, 10.093, 6.037], [11.546, 6.268, 1.877], [13.161, 5.669, 9.52], [6.066, 6.196, 4.804], [2.695, 7.948, 11.25], [1.72, 3.881, 3.642], [5.76, 6.696, 12.411], [8.764, 12.904, 9.843], [3.951, 0.378, 3.469], [9.238, 10.562, 6.235], [0.546, 7.784, 10.302], [1.272, 11.182, 4.703], [2.823, 4.513, 11.129], [8.16, 7.002, 5.582], [6.633, 11.881, 10.011], [4.074, 8.36, 6.918], [0.714, 2.172, 8.518], [8.417, 8.571, 9.543], [3.135, 7.811, 4.679], [5.684, 11.934, 7.884], [0.495, 12.572, 2.971], [8.148, 3.403, 3.877], [12.542, 4.747, 11.554], [12.026, 8.647, 11.678], [11.727, 0.544, 5.994], [6.35, 9.427, 3.002], [1.696, 9.296, 1.21], [6.085, 0.523, 2.428], [2.663, 0.816, 8.388], [5.536, 1.964, 10.639], [3.402, 11.999, 7.352], [4.984, 7.549, 3.217]]}}, "notes_on_the_results": {"known_limit": "A later test found that the cells of amorphous Si₆₈H₃₂ at 1.842 g/cm³ (a packing of 85) have partly unmixed. On average, Si is 88% of the atoms in a cell's richer half and 50% in the other, where a random mix would give about 75% and 61%. The means over the cells may therefore depend on their size, and needn't be a uniform film's. "}, "run_times": ["melt and quenches on learned NEPs in LAMMPS, and an anneal on PET-MAD-S 1.6, 6 runs (131 to 132 atoms): 2,768 to 7,304 s each on 4 vCPUs (AMD EPYC, Intel Xeon).", "r²SCAN+rVV10 relaxation in VASP, 6 runs (131 to 132 atoms): 232 to 776 s each on 16 vCPUs (AMD EPYC, Intel Xeon).", "r²SCAN response to a field in VASP, with no result, 2 runs: 47 to 70 s each on 16 vCPUs (AMD EPYC, Intel Xeon).", "r²SCAN+rVV10 elastic constants in VASP, 6 runs (131 to 132 atoms): 637 to 1,149 s each on 16 vCPUs (AMD EPYC, Intel Xeon).", "HSE06 levels in VASP, 4 runs (131 atoms): 90 to 127 s each on 16 vCPUs (AMD EPYC, Intel Xeon).", "r²SCAN optical spectrum in VASP, 4 runs (131 atoms): 322 to 640 s each on 16 vCPUs (AMD EPYC, Intel Xeon).", "r²SCAN response to a field in VASP, 2 runs (131 atoms): 432 to 1,283 s each on 16 vCPUs (AMD EPYC, Intel Xeon).", "r²SCAN+rVV10 force constants in VASP, 2 runs (131 atoms): 404 to 622 s each on 16 vCPUs (AMD EPYC, Intel Xeon)."]}